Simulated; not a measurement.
{"series": "On surfaces of AlF₃, Sn(acac)₂ hands one acac to a metal atom, and leaves with one of the surface's halogen atoms", "what_changes": "the face or the site", "about": "These values are gathered from the members' own records, and the series may have further members that aren't given here. A pair of members is compared in the methods that have both. The methods disagree on it if two put it in opposite orders, each by more than any stated margin, and it's otherwise too close to tell if one is within that margin. Signs are counted likewise. A percentage is null where the mean size is within the margin. Agreement between methods doesn't show that they're right.", "quantities": [{"quantity": "the largest rise on the whole way from the reactants to the products, any desorption included, in eV", "methods_and_checks": ["A model of a step in thermal atomic layer etching. Materials and reagents are varied systematically, so this pair needn't be a known or workable etch. A star marks what is bound to the surface. Each gas is the one written molecule, though some would condense or form dimers, as those of Al and Ga do strongly. Plane-wave PAW DFT on slabs in the DFT code, with no zero-point terms. A learned potential proposed the structures, r²SCAN+rVV10 converged them, and any other method is a single point on those. This sort missed our check against the temperatures at which chlorosilanes begin to exchange Cl for F on fluoride powders, which tests only an order. Over 14 cases, the path's highest point over the free reagent in r²SCAN+rVV10 put 16 of 22 like pairs (73%) in the measured order, where the mark was 75% and chance gives 50%. No other reagent or sort of surface was tested. Si(CH₃)₄, which doesn't react, lay above SiCl₄ on 5 of the 5 fluorides that have both values, where the mark was 5 of 6. No single step's measured barrier was found. RPBE has no dispersion term, so can put a state that dispersion binds, as it does a large adsorbed molecule, far too high. The methods' agreement is therefore also counted without it. A search with twice the effort and another seed led DFT to a highest saddle or a product over 0.1 eV lower in 8 of 28 repeated cases (by up to 1.19 eV), and to another sort of outcome in 3. On bare oxides alone, it found a lower one in 4 of 7. "], "members": [{"member": "amorphous AlF₃", "note": "F* + Sn(acac)₂ → acac* + SnF(acac). acac is acetylacetonate. Sn goes to a bridging F of the same Al atom. No path was converged up to one of its minima, so a higher saddle may lie there. In r²SCAN+rVV10 it is the leaving molecule's desorption (with any later settling of the surface), after the exchange, from the most strongly bound state that a separate search found, into which no path was calculated. Along the path alone it's 2.28 eV. Its own record lists a doubt. Its saddle is very loose, or another motion's.", "r²SCAN+rVV10": 2.4, "HSE06-D3(BJ)": 2.38, "rev-vdW-DF2": 2.23, "RPBE": 2.97, "ωB97M-V": 2.4}, {"member": "α-AlF₃(01-12) at its fivefold site", "note": "F* + Sn(acac)₂ → acac* + SnF(acac). acac is acetylacetonate. Sn goes to a terminal F that isn't bonded to that Al atom. Another pose relaxed to a reacted state, so there may be an easier way. The Sn–F bond is already made at the path's start, and its forming may have a barrier. In r²SCAN+rVV10 this path's own products lie 0.4 eV above the saddle. In r²SCAN+rVV10 it is the leaving molecule's desorption (with any later settling of the surface), after the exchange, from the most strongly bound state that a separate search found, into which no path was calculated. Along the path alone it's 1.13 eV. Its own record lists a doubt. Its path starts with one bond already parted, for which no saddle was located.", "r²SCAN+rVV10": 2.82, "HSE06-D3(BJ)": 2.64, "rev-vdW-DF2": 2.42, "RPBE": 0.93, "ωB97M-V": 2.79}, {"member": "α-AlF₃(01-12) at its sixfold site", "note": "F* + Sn(acac)₂ → acac* + SnF(acac). acac is acetylacetonate. Sn goes to a terminal F of the same Al atom. Another pose relaxed to a reacted state, so there may be an easier way. In r²SCAN+rVV10 this path's own products lie 0.3 eV above the saddle. A second try's path, which wasn't taken, has its top 0.3 eV lower in r²SCAN+rVV10, so there may be an easier way. In r²SCAN+rVV10 another proposed path, which the kept run didn't follow, has a saddle 1.7 eV lower. Its path ends far above the lowest product."}, {"member": "α-AlF₃(01-12) with one added AlF₃ unit", "note": "F* + Sn(acac)₂ → acac* + SnF(acac). acac is acetylacetonate. Sn goes to a terminal F of the same Al atom. Another pose relaxed to a reacted state, so there may be an easier way. DFT also followed a path whose top lies 0.99 eV lower. Its path ends far above the lowest product."}, {"member": "α-AlF₃(11-20)", "note": "F* + Sn(acac)₂ → acac* + SnF(acac). acac is acetylacetonate. Sn goes to a terminal F that isn't bonded to that Al atom. A learned potential found a lower route with no saddle. No path was converged up to one of its minima, so a higher saddle may lie there. In r²SCAN+rVV10 another proposed path, which wasn't followed, has a saddle 1.1 eV lower. Its path's highest saddle is another motion's. In r²SCAN+rVV10 it is the leaving molecule's desorption (with any later settling of the surface), after the exchange, from the most strongly bound state that a separate search found, into which no path was calculated. Along the path alone it's 1.56 eV. Its own record lists a doubt. ", "HSE06-D3(BJ)": 2.2, "rev-vdW-DF2": 1.97, "RPBE": 0.95, "ωB97M-V": 2.26}]}, {"quantity": "the saddle's energy from the gas, in eV", "methods_and_checks": ["A model of a step in thermal atomic layer etching. Materials and reagents are varied systematically, so this pair needn't be a known or workable etch. A star marks what is bound to the surface. Each gas is the one written molecule, though some would condense or form dimers, as those of Al and Ga do strongly. Plane-wave PAW DFT on slabs in the DFT code, with no zero-point terms. A learned potential proposed the structures, r²SCAN+rVV10 converged them, and any other method is a single point on those. This sort missed our check against the temperatures at which chlorosilanes begin to exchange Cl for F on fluoride powders, which tests only an order. Over 14 cases, the path's highest point over the free reagent in r²SCAN+rVV10 put 16 of 22 like pairs (73%) in the measured order, where the mark was 75% and chance gives 50%. No other reagent or sort of surface was tested. Si(CH₃)₄, which doesn't react, lay above SiCl₄ on 5 of the 5 fluorides that have both values, where the mark was 5 of 6. No single step's measured barrier was found. RPBE has no dispersion term, so can put a state that dispersion binds, as it does a large adsorbed molecule, far too high. The methods' agreement is therefore also counted without it. A search with twice the effort and another seed led DFT to a highest saddle or a product over 0.1 eV lower in 8 of 28 repeated cases (by up to 1.19 eV), and to another sort of outcome in 3. On bare oxides alone, it found a lower one in 4 of 7. "], "members": [{"member": "amorphous AlF₃", "note": "F* + Sn(acac)₂ → acac* + SnF(acac). acac is acetylacetonate. Sn goes to a bridging F of the same Al atom. No path was converged up to one of its minima, so a higher saddle may lie there. Its own record lists a doubt. Its saddle is very loose, or another motion's.", "r²SCAN+rVV10": -0.08, "HSE06-D3(BJ)": 0.04, "rev-vdW-DF2": 0.16, "RPBE": 2.04, "ωB97M-V": -0.09}, {"member": "α-AlF₃(01-12) at its fivefold site", "note": "F* + Sn(acac)₂ → acac* + SnF(acac). acac is acetylacetonate. Sn goes to a terminal F that isn't bonded to that Al atom. Another pose relaxed to a reacted state, so there may be an easier way. The Sn–F bond is already made at the path's start, and its forming may have a barrier. In r²SCAN+rVV10 this path's own products lie 0.4 eV above the saddle. Its own record lists a doubt. Its path starts with one bond already parted, for which no saddle was located. Its saddle is very loose, or another motion's.", "r²SCAN+rVV10": -1.93, "HSE06-D3(BJ)": -1.78, "rev-vdW-DF2": -1.56, "RPBE": 0.23, "ωB97M-V": -1.9}, {"member": "α-AlF₃(01-12) at its sixfold site", "note": "F* + Sn(acac)₂ → acac* + SnF(acac). acac is acetylacetonate. Sn goes to a terminal F of the same Al atom. Another pose relaxed to a reacted state, so there may be an easier way. In r²SCAN+rVV10 this path's own products lie 0.3 eV above the saddle. A second try's path, which wasn't taken, has its top 0.3 eV lower in r²SCAN+rVV10, so there may be an easier way. In r²SCAN+rVV10 another proposed path, which the kept run didn't follow, has a saddle 1.7 eV lower. Its path's highest saddle is another motion's."}, {"member": "α-AlF₃(01-12) with one added AlF₃ unit", "note": "F* + Sn(acac)₂ → acac* + SnF(acac). acac is acetylacetonate. Sn goes to a terminal F of the same Al atom. Another pose relaxed to a reacted state, so there may be an easier way. DFT also followed a path whose top lies 0.99 eV lower. Its own record lists a doubt.", "r²SCAN+rVV10": -0.56, "HSE06-D3(BJ)": -0.47, "rev-vdW-DF2": -0.36, "RPBE": 0.91, "ωB97M-V": -0.58}, {"member": "α-AlF₃(11-20)", "note": "F* + Sn(acac)₂ → acac* + SnF(acac). acac is acetylacetonate. Sn goes to a terminal F that isn't bonded to that Al atom. A learned potential found a lower route with no saddle. No path was converged up to one of its minima, so a higher saddle may lie there. In r²SCAN+rVV10 another proposed path, which wasn't followed, has a saddle 1.1 eV lower. Its path's highest saddle is another motion's."}], "agreement": {"margin": 0.03, "all methods but RPBE": {"on_each_member's_sign": {"agree": 2, "disagree": 1}, "on_each_pair's_order": {"agree": 3, "disagree": 0}}, "all methods": {"on_each_member's_sign": {"agree": 0, "disagree": 3}, "on_each_pair's_order": {"agree": 3, "disagree": 0}}, "HSE06-D3(BJ) against r²SCAN+rVV10": {"on_each_member's_sign": {"agree": 2, "disagree": 1}, "on_each_pair's_order": {"agree": 3, "disagree": 0}, "mean_difference": 0.12, "mean_absolute_difference_as_percent_of_the_mean_size": 14.0, "mean_absolute_difference_in_changes_between_members_as_percent_of_their_mean_size": 3.2}, "rev-vdW-DF2 against r²SCAN+rVV10": {"on_each_member's_sign": {"agree": 2, "disagree": 1}, "on_each_pair's_order": {"agree": 3, "disagree": 0}, "mean_difference": 0.27, "mean_absolute_difference_as_percent_of_the_mean_size": 31.5, "mean_absolute_difference_in_changes_between_members_as_percent_of_their_mean_size": 9.2}, "ωB97M-V against r²SCAN+rVV10": {"on_each_member's_sign": {"agree": 3, "disagree": 0}, "on_each_pair's_order": {"agree": 3, "disagree": 0}, "mean_difference": 0.0, "mean_absolute_difference_as_percent_of_the_mean_size": 2.3, "mean_absolute_difference_in_changes_between_members_as_percent_of_their_mean_size": 2.7}, "RPBE against r²SCAN+rVV10": {"on_each_member's_sign": {"agree": 0, "disagree": 3}, "on_each_pair's_order": {"agree": 3, "disagree": 0}, "mean_difference": 1.92, "mean_absolute_difference_as_percent_of_the_mean_size": 223.7, "mean_absolute_difference_in_changes_between_members_as_percent_of_their_mean_size": 37.3}}}, {"quantity": "the adsorption energy, in eV", "methods_and_checks": ["A model of a step in thermal atomic layer etching. Materials and reagents are varied systematically, so this pair needn't be a known or workable etch. A star marks what is bound to the surface. Each gas is the one written molecule, though some would condense or form dimers, as those of Al and Ga do strongly. Plane-wave PAW DFT on slabs in the DFT code, with no zero-point terms. A learned potential proposed the structures, r²SCAN+rVV10 converged them, and any other method is a single point on those. This sort missed our check against the temperatures at which chlorosilanes begin to exchange Cl for F on fluoride powders, which tests only an order. Over 14 cases, the path's highest point over the free reagent in r²SCAN+rVV10 put 16 of 22 like pairs (73%) in the measured order, where the mark was 75% and chance gives 50%. No other reagent or sort of surface was tested. Si(CH₃)₄, which doesn't react, lay above SiCl₄ on 5 of the 5 fluorides that have both values, where the mark was 5 of 6. No single step's measured barrier was found. RPBE has no dispersion term, so can put a state that dispersion binds, as it does a large adsorbed molecule, far too high. The methods' agreement is therefore also counted without it. A search with twice the effort and another seed led DFT to a highest saddle or a product over 0.1 eV lower in 8 of 28 repeated cases (by up to 1.19 eV), and to another sort of outcome in 3. On bare oxides alone, it found a lower one in 4 of 7. "], "members": [{"member": "amorphous AlF₃", "note": "No reliable value was found."}, {"member": "α-AlF₃(01-12) at its sixfold site", "note": "F* + Sn(acac)₂ → acac* + SnF(acac). acac is acetylacetonate. Its own record lists a doubt. The gas binds more strongly once one of its Sn–O bonds has opened, which the adsorption energy doesn't count.", "r²SCAN+rVV10": -1.69, "HSE06-D3(BJ)": -1.65, "rev-vdW-DF2": -1.27, "RPBE": -0.11, "ωB97M-V": -1.62}, {"member": "α-AlF₃(01-12) with one added AlF₃ unit", "note": "No reliable value was found."}, {"member": "α-AlF₃(11-20)", "note": "F* + Sn(acac)₂ → acac* + SnF(acac). acac is acetylacetonate. The gas is bound as an adduct, by its Sn to the surface's F. Its own record lists a doubt.", "r²SCAN+rVV10": -2.98, "HSE06-D3(BJ)": -2.73, "rev-vdW-DF2": -2.46, "RPBE": -0.34, "ωB97M-V": -3.02}], "agreement": {"margin": 0.03, "all methods but RPBE": {"on_each_member's_sign": {"agree": 2, "disagree": 0}, "on_each_pair's_order": {"agree": 1, "disagree": 0}}, "all methods": {"on_each_member's_sign": {"agree": 2, "disagree": 0}, "on_each_pair's_order": {"agree": 1, "disagree": 0}}, "HSE06-D3(BJ) against r²SCAN+rVV10": {"on_each_member's_sign": {"agree": 2, "disagree": 0}, "on_each_pair's_order": {"agree": 1, "disagree": 0}, "mean_difference": 0.145, "mean_absolute_difference_as_percent_of_the_mean_size": 6.2, "mean_absolute_difference_in_changes_between_members_as_percent_of_their_mean_size": 16.3}, "rev-vdW-DF2 against r²SCAN+rVV10": {"on_each_member's_sign": {"agree": 2, "disagree": 0}, "on_each_pair's_order": {"agree": 1, "disagree": 0}, "mean_difference": 0.47, "mean_absolute_difference_as_percent_of_the_mean_size": 20.1, "mean_absolute_difference_in_changes_between_members_as_percent_of_their_mean_size": 7.8}, "ωB97M-V against r²SCAN+rVV10": {"on_each_member's_sign": {"agree": 2, "disagree": 0}, "on_each_pair's_order": {"agree": 1, "disagree": 0}, "mean_difference": 0.015, "mean_absolute_difference_as_percent_of_the_mean_size": 2.4, "mean_absolute_difference_in_changes_between_members_as_percent_of_their_mean_size": 8.5}, "RPBE against r²SCAN+rVV10": {"on_each_member's_sign": {"agree": 2, "disagree": 0}, "on_each_pair's_order": {"agree": 1, "disagree": 0}, "mean_difference": 2.11, "mean_absolute_difference_as_percent_of_the_mean_size": 90.4, "mean_absolute_difference_in_changes_between_members_as_percent_of_their_mean_size": 82.2}}}, {"quantity": "the reaction energy, in eV", "methods_and_checks": ["A model of a step in thermal atomic layer etching. Materials and reagents are varied systematically, so this pair needn't be a known or workable etch. A star marks what is bound to the surface. Each gas is the one written molecule, though some would condense or form dimers, as those of Al and Ga do strongly. Plane-wave PAW DFT on slabs in the DFT code, with no zero-point terms. A learned potential proposed the structures, r²SCAN+rVV10 converged them, and any other method is a single point on those. This sort missed our check against the temperatures at which chlorosilanes begin to exchange Cl for F on fluoride powders, which tests only an order. Over 14 cases, the path's highest point over the free reagent in r²SCAN+rVV10 put 16 of 22 like pairs (73%) in the measured order, where the mark was 75% and chance gives 50%. No other reagent or sort of surface was tested. Si(CH₃)₄, which doesn't react, lay above SiCl₄ on 5 of the 5 fluorides that have both values, where the mark was 5 of 6. No single step's measured barrier was found. RPBE has no dispersion term, so can put a state that dispersion binds, as it does a large adsorbed molecule, far too high. The methods' agreement is therefore also counted without it. A search with twice the effort and another seed led DFT to a highest saddle or a product over 0.1 eV lower in 8 of 28 repeated cases (by up to 1.19 eV), and to another sort of outcome in 3. On bare oxides alone, it found a lower one in 4 of 7. "], "members": [{"member": "amorphous AlF₃", "note": "F* + Sn(acac)₂ → acac* + SnF(acac). acac is acetylacetonate. The surface after is in the lowest form that was found with the ligand on that atom, and not the path's own. Its own record lists a doubt.", "r²SCAN+rVV10": -0.7, "rev-vdW-DF2": -0.64, "RPBE": -0.49, "HSE06-D3(BJ)": -0.68, "ωB97M-V": -0.72}, {"member": "α-AlF₃(01-12) at its fivefold site", "note": "F* + Sn(acac)₂ → acac* + SnF(acac). acac is acetylacetonate. Its own record lists a doubt.", "r²SCAN+rVV10": -1.49, "HSE06-D3(BJ)": -1.47, "rev-vdW-DF2": -1.34, "RPBE": -0.87, "ωB97M-V": -1.5}, {"member": "α-AlF₃(01-12) at its sixfold site", "note": "F* + Sn(acac)₂ → acac* + SnF(acac). acac is acetylacetonate. The surface after is in the lowest form that was found with the ligand on that atom, and not the path's own. Its own record lists a doubt.", "r²SCAN+rVV10": -1.48, "rev-vdW-DF2": -1.31, "RPBE": -0.81, "HSE06-D3(BJ)": -1.45, "ωB97M-V": -1.48}, {"member": "α-AlF₃(01-12) with one added AlF₃ unit", "note": "F* + Sn(acac)₂ → acac* + SnF(acac). acac is acetylacetonate. The surface after is in the lowest form that was found with the ligand on that atom, and not the path's own. r²SCAN+rVV10 chose that product, and in RPBE the path's own is lower. Its own record lists a doubt.", "r²SCAN+rVV10": -1.03, "rev-vdW-DF2": -0.89, "RPBE": -0.05, "HSE06-D3(BJ)": -0.9, "ωB97M-V": -1.08}, {"member": "α-AlF₃(11-20)", "note": "F* + Sn(acac)₂ → acac* + SnF(acac). acac is acetylacetonate. Its own record lists a doubt.", "r²SCAN+rVV10": -1.74, "HSE06-D3(BJ)": -1.74, "rev-vdW-DF2": -1.57, "RPBE": -1.19, "ωB97M-V": -1.72}], "agreement": {"margin": 0.03, "all methods but RPBE": {"on_each_member's_sign": {"agree": 5, "disagree": 0}, "on_each_pair's_order": {"agree": 9, "disagree": 0, "too_close_to_tell": 1}}, "all methods": {"on_each_member's_sign": {"agree": 5, "disagree": 0}, "on_each_pair's_order": {"agree": 8, "disagree": 1, "too_close_to_tell": 1}}, "rev-vdW-DF2 against r²SCAN+rVV10": {"on_each_member's_sign": {"agree": 5, "disagree": 0}, "on_each_pair's_order": {"agree": 9, "disagree": 0, "too_close_to_tell": 1}, "mean_difference": 0.138, "mean_absolute_difference_as_percent_of_the_mean_size": 10.7, "mean_absolute_difference_in_changes_between_members_as_percent_of_their_mean_size": 9.8}, "HSE06-D3(BJ) against r²SCAN+rVV10": {"on_each_member's_sign": {"agree": 5, "disagree": 0}, "on_each_pair's_order": {"agree": 9, "disagree": 0, "too_close_to_tell": 1}, "mean_difference": 0.04, "mean_absolute_difference_as_percent_of_the_mean_size": 3.1, "mean_absolute_difference_in_changes_between_members_as_percent_of_their_mean_size": 10.6}, "ωB97M-V against r²SCAN+rVV10": {"on_each_member's_sign": {"agree": 5, "disagree": 0}, "on_each_pair's_order": {"agree": 9, "disagree": 0, "too_close_to_tell": 1}, "mean_difference": -0.012, "mean_absolute_difference_as_percent_of_the_mean_size": 1.6, "mean_absolute_difference_in_changes_between_members_as_percent_of_their_mean_size": 6.3}, "RPBE against r²SCAN+rVV10": {"on_each_member's_sign": {"agree": 5, "disagree": 0}, "on_each_pair's_order": {"agree": 8, "disagree": 1, "too_close_to_tell": 1}, "mean_difference": 0.606, "mean_absolute_difference_as_percent_of_the_mean_size": 47.0, "mean_absolute_difference_in_changes_between_members_as_percent_of_their_mean_size": 65.4}}}]}